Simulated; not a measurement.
{"formula": "C10H19Br2N3", "space_group": "P2_1", "property": "refractive index and optical absorption", "method": {"name": "r²SCAN+rVV10 by independent particles, moved to HSE06's gap, without excitons, local fields, phonons or spin–orbit coupling", "program": "dft", "known_error": "In our tests on three crystals of molecules or rare-gas atoms the refractive index was 6 to 9% too high, partly because their relaxed cells are denser than the measured ones."}, "notes": ["The onsets rest on HSE06's gap, which is too narrow in such crystals, and leave out excitons, which lower a real edge and so take back much of that error, or reverse it. In our two tests, that gap lay 0.3 and 0.4 eV above the measured edge of absorption.", "Coordinates of k are in the reciprocal axes of the conventional cell.", "The remaining notes are on the crystal's structure and ground state.", "In a crystal of molecules, the gap in r²SCAN+rVV10 was typically 35 to 45% narrower than by G₀W₀ in our tests."], "caution": "Some of these results are doubtful; see the notes after them.", "structure": {"cell": {"a": 5.82, "b": 12.429, "c": 9.55, "beta": 99.17}, "sites": [["C", "2a", 0.0091, 0, 0.0607], ["C", "2a", 0.0467, 0.1324, 0.2479], ["C", "2a", 0.0821, 0.5838, 0.8733], ["C", "2a", 0.2343, 0.9626, 0.1132], ["C", "2a", 0.2504, 0.6576, 0.2977], ["C", "2a", 0.3561, 0.0115, 0.2294], ["C", "2a", 0.3545, 0.1034, 0.5628], ["C", "2a", 0.4015, 0.1367, 0.826], ["C", "2a", 0.4093, 0.1432, 0.4208], ["C", "2a", 0.4854, 0.1672, 0.6879], ["H", "2a", 0.0527, 0.2607, 0.3873], ["H", "2a", 0.0931, 0.4621, 0.0311], ["H", "2a", 0.1929, 0.7469, 0.7373], ["H", "2a", 0.1693, 0.7054, 0.2071], ["H", "2a", 0.1676, 0.1099, 0.5645], ["H", "2a", 0.1831, 0.6877, 0.3907], ["H", "2a", 0.1925, 0.5742, 0.279], ["H", "2a", 0.254, 0.6158, 0.911], ["H", "2a", 0.212, 0.1393, 0.8149], ["H", "2a", 0.2694, 0.9429, 0.5205], ["H", "2a", 0.3151, 0.8988, 0.061], ["H", "2a", 0.3885, 0.2304, 0.4136], ["H", "2a", 0.4103, 0.6258, 0.5888], ["H", "2a", 0.4589, 0.0561, 0.862], ["H", "2a", 0.4282, 0.9561, 0.6799], ["H", "2a", 0.4357, 0.2511, 0.6644], ["H", "2a", 0.4689, 0.1936, 0.9096], ["H", "2a", 0.4387, 0.4653, 0.4606], ["H", "2a", 0.5318, 0.9883, 0.2748], ["N", "2a", 0.0444, 0.7118, 0.6845], ["N", "2a", 0.2645, 0.0942, 0.2969], ["N", "2a", 0.4081, 0.9855, 0.5762], ["Br", "2a", 0.1162, 0.4076, 0.5503], ["Br", "2a", 0.4636, 0.3276, 0.1531]], "relaxed_in": "r²SCAN+rVV10", "starting_structure": "a measured one from the Crystallography Open Database"}, "values": {"refractive_index_at_long_wavelengths": 1.68, "electronic_permittivity": 2.84, "refractive_index_at_589_nm": 1.72, "refractive_index_at_589_nm_by_polarisation": {"at 23° from c": 1.68, "along b": 1.71, "at 33° from a": 1.76}, "birefringence_at_long_wavelengths": 0.068, "birefringence_at_589_nm": 0.076, "abbe_number": 28, "onset_of_direct_absorption_at_1_per_μm_eV": 4.19, "onset_above_band_gap_eV": 0.02, "onset_of_direct_absorption_at_10_per_μm_eV": 4.33, "direct_absorption_at_589_nm_per_μm": 0, "efficiency_of_an_ideal_solar_cell_0.5_μm_thick_by_direct_absorption_percent": 0.0}, "ground_state": {"method": "r²SCAN+rVV10", "program": "dft", "energy_above_hull_meV_per_atom": 118, "magnetic_order": "none"}, "notes_on_the_results": {"notes": ["Every transition is moved up by 0.85 eV, which makes the least direct gap 4.17 eV, as in HSE06. That is also its band gap, to within 0.02 eV.", "The transition across r²SCAN+rVV10's least direct gap, at the zone-boundary point k = (0.5, 0, 0), is weak: its Kane energy 2|p|²/m is 0.01 eV, as a mean over polarisations. The first transition at that point whose mean Kane energy is 1 eV or more lies 1.32 eV higher.", "Some polarisation reaches 1 per μm at 4.18 eV, and at 4.39 eV all of them do, a spread of 0.21 eV. The first polarisation lies at 25° from a and the last along c, 74° apart.", "Up to 11 eV, the mean ε₂, smoothed by 0.1 eV, has 5 peaks, of which the lowest in energy and the most prominent are 1.4 at 4.5 eV, 2.0 at 5.6 eV, 2.0 at 6.3 eV and 2.8 at 7.4 eV.", "Spin–orbit coupling, which is left out, narrows the band gap by 0.10 eV, and may move the onsets by as much."]}, "run_times": {"this_property": ["HSE06 single point with band energies (68 atoms, 8 k-points, bands at 6 k-points): 42 s on 32 vCPUs (Intel Xeon).", "r²SCAN+rVV10 single point with independent-particle optics (68 atoms, 36 k-points, 18-point k-mesh for the optics, 253 bands, k·p interpolation between the k-points): 86 s on 16 vCPUs (Intel Xeon).", "r²SCAN+rVV10 single point with independent-particle optics (68 atoms, 36 k-points, 1 k-point for the optics, 95 empty bands): 25 s on 16 vCPUs (AMD EPYC).", "Together these used 52 vCPU-minutes."]}}